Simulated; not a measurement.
{"series": "Capture at the levels of P_Ge–Sb_Si in SiGe, ordered as zinc blende (the real alloy is random)", "what_changes": "the charge", "about": "These values are gathered from the members' own records, and the series may have further members that aren't given here. A pair of members is compared in the methods that have both. The methods disagree on it if two put it in opposite orders, each by more than any stated margin, and it's otherwise too close to tell if one is within that margin. Signs are counted likewise. A percentage is null where the mean size is within the margin. Agreement between methods doesn't show that they're right.", "quantities": [{"quantity": "the level above the valence band, in eV", "methods_and_checks": ["DFT, in supercells of 120 to 224 sites, with the screened hybrid HSE06, r²SCAN with 1/ε∞ of exact exchange (DD-r²SCAN), the middle-range hybrid HISS and plain r²SCAN. Each has its own band edges and its own curves, along the line between the two charges' minima. A small v is a vacancy. HSE06's levels passed their lab check, missing 55 measured ones, mostly in Si, Ge and GaN, by 0.13 eV on average (10% of the gap), while HISS's and r²SCAN's failed it. HSE06's differences within a host missed by 0.14 eV, nearly their own mean size, its only three in oxides were about 0.4 eV too shallow, and no gate oxide or silicon nitride was checked."], "members": [{"member": "(+2/+1)", "note": "Its own record has further notes."}, {"member": "(+1/0)", "note": "Its own record has further notes. In P_Ge–Sb_Si(0), P has left its site.", "HSE06": 0.6, "DD-r²SCAN": 0.62, "HISS": 0.83, "r²SCAN": 0.44}]}, {"quantity": "the mean of the two charges' relaxation energies, in eV", "methods_and_checks": ["DFT, in supercells of 120 to 224 sites, with the screened hybrid HSE06, r²SCAN with 1/ε∞ of exact exchange (DD-r²SCAN), the middle-range hybrid HISS and plain r²SCAN. Each has its own band edges and its own curves, along the line between the two charges' minima. A small v is a vacancy. These missed their lab check: 20 in HSE06, mostly in GaN, were too large by 0.17 eV on average (53% of their mean), as an offset and not a factor, though changes within a host were good to 28%."], "members": [{"member": "(+2/+1)", "note": "Its own record has further notes.", "HSE06": 0.24, "r²SCAN": 0.21}, {"member": "(+1/0)", "note": "Its own record has further notes. In P_Ge–Sb_Si(0), P has left its site.", "HSE06": 0.51, "DD-r²SCAN": 0.45, "HISS": 0.51, "r²SCAN": 0.41}]}, {"quantity": "the classical barrier to capturing an electron, in eV, where the level is in the gap and the curves give one under 2.5", "methods_and_checks": ["DFT, in supercells of 120 to 224 sites, with the screened hybrid HSE06, r²SCAN with 1/ε∞ of exact exchange (DD-r²SCAN), the middle-range hybrid HISS and plain r²SCAN. Each has its own band edges and its own curves, along the line between the two charges' minima. A small v is a vacancy. These missed their lab check: half of 16 in HSE06 were 0.12 to 2.3 eV where the measured activation energy is under 0.09, so a high one doesn't show that the real capture is slow."], "members": [{"member": "(+2/+1)", "note": "Its own record has further notes. HSE06's, DD-r²SCAN's and HISS's rest on an extended curve."}, {"member": "(+1/0)", "note": "Its own record has further notes. In P_Ge–Sb_Si(0), P has left its site. HSE06's, DD-r²SCAN's, HISS's and r²SCAN's rest on an extended curve.", "HSE06": 0.06, "HISS": 0.06, "r²SCAN": 0.04}]}, {"quantity": "the classical barrier to capturing a hole, in eV, where the level is in the gap and the curves give one under 2.5", "methods_and_checks": ["DFT, in supercells of 120 to 224 sites, with the screened hybrid HSE06, r²SCAN with 1/ε∞ of exact exchange (DD-r²SCAN), the middle-range hybrid HISS and plain r²SCAN. Each has its own band edges and its own curves, along the line between the two charges' minima. A small v is a vacancy. These missed their lab check: half of 16 in HSE06 were 0.12 to 2.3 eV where the measured activation energy is under 0.09, so a high one doesn't show that the real capture is slow."], "members": [{"member": "(+2/+1)", "note": "Its own record has further notes. r²SCAN's rests on an extended curve.", "HSE06": 0.07, "DD-r²SCAN": 0.03, "r²SCAN": 0.0}, {"member": "(+1/0)", "note": "Its own record has further notes. In P_Ge–Sb_Si(0), P has left its site. HISS's rests on an extended curve.", "HSE06": 0.0, "DD-r²SCAN": 0.0, "HISS": 0.01, "r²SCAN": 0.01}]}]}